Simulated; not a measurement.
{"formula": "C10H11N3O3", "space_group": "Cc", "property": "band gap", "method": {"name": "HSE06, without phonons or spin–orbit coupling, but for the values that name the coupling", "program": "dft", "known_error": ""}, "notes": ["Coordinates of k are in the reciprocal axes of the conventional cell."], "values": {"band_gap_eV": 3.22, "gap_type": "direct", "valence_top_at": "zone-boundary point k = (0.5, 0.5, 0)", "conduction_bottom_at": "zone-boundary point k = (0.5, 0.5, 0)", "least_direct_gap_eV": 3.22, "band_gap_with_spin_orbit_eV": 3.22}, "structure": {"cell": {"a": 10.909, "b": 8.168, "c": 10.942, "beta": 101.86}, "sites": [["C", "4a", 0, 0.0213, 0], ["C", "4a", 0.0226, 0.1665, 0.338], ["C", "4a", 0.0689, 0.082, 0.5891], ["C", "4a", 0.0904, 0.275, 0.4257], ["C", "4a", 0.1128, 0.2309, 0.5536], ["C", "4a", 0.1347, 0.4276, 0.3848], ["C", "4a", 0.2732, 0.2178, 0.0302], ["C", "4a", 0.3263, 0.0615, 0.9971], ["C", "4a", 0.4066, 0.0337, 0.5988], ["C", "4a", 0.4763, 0.4796, 0.8737], ["H", "4a", 0.0068, 0.2005, 0.2402], ["H", "4a", 0.0908, 0.0501, 0.6872], ["H", "4a", 0.1258, 0.45, 0.2851], ["H", "4a", 0.1964, 0.4326, 0.6007], ["H", "4a", 0.2229, 0.2923, 0.8444], ["H", "4a", 0.3165, 0.1571, 0.2737], ["H", "4a", 0.3526, 0.13, 0.6331], ["H", "4a", 0.4224, 0.4392, 0.3045], ["H", "4a", 0.445, 0.0461, 0.1767], ["H", "4a", 0.4828, 0.0911, 0.5637], ["H", "4a", 0.464, 0.364, 0.5279], ["O", "4a", 0.1783, 0.329, 0.6434], ["O", "4a", 0.2746, 0.2553, 0.1401], ["O", "4a", 0.3489, 0.1304, 0.363], ["N", "4a", 0.1824, 0.4663, 0.9683], ["N", "4a", 0.2236, 0.3206, 0.9355], ["N", "4a", 0.2975, 0.0177, 0.8819]], "relaxed_in": "r²SCAN+rVV10", "starting_structure": "a measured one from the Crystallography Open Database"}, "ground_state": {"method": "r²SCAN+rVV10", "program": "dft", "energy_above_hull_meV_per_atom": 288, "band_gap_eV": 2.45, "magnetic_order": "none"}, "notes_on_the_results": {"notes": ["Spin–orbit coupling doesn't change the gap in r²SCAN on this structure, and so is taken not to change HSE06's."]}, "run_times": {"this_property": ["HSE06 single point with band energies (54 atoms, 30 k-points, bands at 4 k-points): 45 s on 32 vCPUs (AMD EPYC).", "r²SCAN single point, 2 runs (54 atoms): 8 s (24 k-points) and 18 s (96 k-points) on 16 vCPUs (AMD EPYC).", "r²SCAN single point with band energies, 2 runs (54 atoms, 24 k-points): 9 s (bands at 24 k-points) and 25 s (bands at 55 k-points) on 16 vCPUs (AMD EPYC).", "r²SCAN+SOC single point with band energies (54 atoms, 24 k-points, with a search for the band edges over many further k-points): 58 s on 16 vCPUs (AMD EPYC).", "Together these used 55 vCPU-minutes.", "Of these, the runs added for a study of the band edges with spin–orbit coupling (methods run: r²SCAN, r²SCAN+SOC) used 31 vCPU-minutes.", "A calculation may also rest on runs that weren't added for it."]}}